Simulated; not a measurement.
{"formula": "CeAg2Br8", "space_group": "C2/m", "property": "relaxed structure and formation energy", "method": {"name": "r²SCAN+rVV10", "program": "dft", "known_error": "On layered crystals in our tests, it missed measured formation enthalpies by 0.08 eV per atom and volumes by 1.9% on average. Its competing phases and elements may have used any of our builds. Put on one zero, their energies agreed within 0.13 meV per atom in nine of ten, but about one magnetic run in fifty ended in another state."}, "notes": ["A learned potential took the relaxation's first steps, and DFT finished it. No distortion of lower symmetry was looked for, except any that an order of spins or orbitals brings, so the crystal may be unstable against one.", "The hull is built from a list of measured and predicted phases of these elements, in the same method. Most of those were relaxed by a learned potential and then loosely by DFT, which in a few left the potential's cell as it was.", "In our tests the cohesive energies of 22 transition metals missed by 0.4 eV per atom on average, and a compound carries its elements' errors in proportion.", "A label such as Br1 counts that element's sites, in the structure's order.", "The formation energy is relative to fcc Ag, fcc Ce and solid Br₂.", "Our list of phases has no other structure of this formula, so none was compared.", "r²SCAN leaves the 4f electron of trivalent Ce at the Fermi level, which can make an insulator a metal. A partly filled 4f shell has several states in r²SCAN, and a calculation can end in one that is up to 0.1 eV per atom above the lowest."], "caution": "Some of these results are doubtful; see the notes after them.", "structure": {"cell": {"a": 10.869, "b": 10.638, "c": 6.824, "beta": 111.35}, "sites": [["Ag", "4i", 0.1454, 0, 0.6056], ["Ce", "2a", 0, 0, 0], ["Br", "4i", 0.254, 0, 0.3223], ["Br", "4i", 0.4269, 0, 0.8237], ["Br", "8j", 0.0833, 0.1915, 0.7988]], "relaxed_in": "r²SCAN+rVV10", "before_relaxation": {"source": "a calculated one from the Alexandria database", "space_group": "C2/m", "cell": {"a": 11.432, "b": 11.731, "c": 7, "beta": 113.01}, "sites": [["Ag", "4i", 0.1483, 0, 0.6301], ["Ce", "2a", 0, 0, 0], ["Br", "4i", 0.2419, 0, 0.34], ["Br", "4i", 0.4304, 0, 0.8224], ["Br", "8j", 0.0846, 0.1748, 0.8119]]}}, "values": {"formation_energy_eV_per_atom": -0.907, "energy_above_hull_meV_per_atom": 59, "cohesive_energy_eV_per_atom": 2.96, "band_gap_eV": 0.86, "gap_is_direct": false, "least_direct_gap_eV": 0.88, "density_g_per_cm3": 4.5, "volume_Å3_per_atom": 33.4, "magnetic_order": "none", "dimensions_of_bonding": 2, "is_polar": false, "nearest_neighbours_Å": {"Br–Br": 2.35, "Ag–Br": 2.61, "Ce–Br": 2.79}, "neighbours": {"Ag": "4 Br (1 at 2.61, 2 at 2.64 and 1 at 2.87 Å), 1 Ag at 2.96 Å and 1 Ce at 3.58 Å [AgBr₄, with angles of 73, 99, 101 and 130°]", "Ce": "6 Br (4 at 2.79 and 2 at 2.84 Å) and 2 Ag at 3.58 Å [CeBr₆ octahedron, angles 86 to 94°]", "Br1": "1 Ag at 2.61 Å and 1 Ce at 2.84 Å", "Br2": "1 Br at 2.35 Å and 1 Ag at 2.87 Å (Br–Br–Ag 137°)", "Br3": "1 Ag at 2.64 Å and 1 Ce at 2.79 Å"}, "lowest_mixture_of_other_formulas": [{"formula": "CeBr4", "space_group": "I4_1/a", "share_of_atoms": 0.455, "formation_energy_eV_per_atom": -1.754, "structure_is_by_analogy": true}, {"formula": "Ag3Br4", "space_group": "C2/m", "share_of_atoms": 0.424, "formation_energy_eV_per_atom": -0.397, "structure_is_by_analogy": true}, {"formula": "Br2", "share_of_atoms": 0.121}], "energy_above_that_mixture_meV_per_atom": 59}, "notes_on_the_results": {"notes": ["Through its 4 Br, Ag shares an edge with 1 Ce, and a corner with 1 Ce. Through its 6 Br, Ce shares edges with 2 Ag, and corners with 2 Ag.", "The strongest bonds, judged by their lengths, form layers, and the shortest contact between those is Br–Br at 3.73 Å.", "No lower state came from starting with parallel or opposed spins.", "The band gap is indirect, from the zone-boundary point k = (0.5, 0.5, 0) to the zone-boundary point k = (1, 0, −0.5). The least direct gap lies at the zone-boundary point k = (0.5, 0.5, 0). Here k is in the reciprocal axes of the conventional cell.", "At its size, the gap in r²SCAN+rVV10 is typically 20 to 40% too narrow, by our tests, and can be under half the real one.", "Its Ce comes out tetravalent, with no moment, which is doubtful in a compound without N, O, F or Cl: in our tests Ce was trivalent in all 30 such compounds that had a gap and a measured structure, though most of their formulas ask for that. So the real crystal, if it exists, may have moments on Ce, and then a narrower gap or none, whatever the method's usual error."]}, "run_times": {"relaxation_and_ground_state": ["The learned potential PET-MAD, first guess at the structure, which DFT may not use (11 atoms): 13 s on 4 vCPUs (Intel Xeon).", "r²SCAN+rVV10 single point, 3 runs (11 atoms): from 12 s (36 k-points, light settings) to 25 s (36 k-points, spin-polarised, light settings) on 4 vCPUs (Intel Xeon), summing to 54 s.", "r²SCAN+rVV10 single point (11 atoms, 144 k-points): 7 s on 16 vCPUs (AMD EPYC).", "r²SCAN+rVV10 relaxation, 2 runs (11 atoms): 9 s (120 k-points, 2 steps) and 19 s (60 k-points, 9 steps) on 16 vCPUs (Intel Xeon).", "r²SCAN+rVV10 single point with band energies, 2 runs (11 atoms, 60 k-points): 9 s (bands at 63 k-points) and 12 s (bands at 114 k-points) on 16 vCPUs.", "Together these used 19 vCPU-minutes."]}}